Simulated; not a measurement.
{"formula": "K2NaCu2Br6", "space_group": "C2/m", "property": "relaxed structure and formation energy", "method": {"name": "r²SCAN+U+rVV10 (U = 3 eV on Cu)", "program": "dft", "known_error": "On oxides, oxysalts and halides of mono- and divalent Cu in our tests, each left out of the fit of its elements' energies, it missed measured formation enthalpies by 0.02 eV per atom on average. Its competing phases and elements may have used any of our builds. Put on one zero, their energies agreed within 0.13 meV per atom in nine of ten, but about one magnetic run in fifty ended in another state."}, "notes": ["The hull is built from a list of measured and predicted phases of these elements, in the same method. Most of those were relaxed by a learned potential and then loosely by DFT, which in a few left the potential's cell as it was.", "The energies of the metals with a U, and of O₂, F₂ and Cl₂, each have a shift that is fitted to measured formation enthalpies.", "The states at the Fermi level are averaged over about 0.1 eV.", "A label such as Br1 counts that element's sites, in the structure's order.", "The formation energy is relative to bcc K, bcc Na, Cu's fitted energy and solid Br₂.", "Our list of phases has no other structure of this formula, so none was compared.", "r²SCAN+U+rVV10 can choose the wrong magnetic order, or give one to a crystal that really has none."], "caution": "Some of these results are doubtful; see the notes after them.", "structure": {"cell": {"a": 13.262, "b": 7.243, "c": 7.922, "beta": 119.44}, "sites": [["K", "4i", 0.2291, 0, 0.714], ["Na", "2a", 0, 0, 0], ["Cu", "4i", 0.4492, 0, 0.2949], ["Br", "4i", 0.2487, 0, 0.1386], ["Br", "8j", 0.065, 0.2471, 0.3233]], "relaxed_in": "r²SCAN+U+rVV10 (U = 3 eV on Cu)", "before_relaxation": {"source": "a calculated one from the Alexandria database", "space_group": "C2/m", "cell": {"a": 13.339, "b": 7.493, "c": 8.392, "beta": 117.96}, "sites": [["K", "4i", 0.2137, 0, 0.6927], ["Na", "2a", 0, 0, 0], ["Cu", "4i", 0.4502, 0, 0.2489], ["Br", "4i", 0.254, 0, 0.1143], ["Br", "8j", 0.0677, 0.2479, 0.3102]]}}, "values": {"formation_energy_eV_per_atom": -1.195, "energy_above_hull_meV_per_atom": 75, "band_gap_eV": 0.0, "states_at_fermi_level_per_eV_per_atom": 0.26, "unenhanced_sommerfeld_coefficient_mJ_per_K2_per_mol_of_atoms": 0.61, "density_g_per_cm3": 3.55, "volume_Å3_per_atom": 30.12, "magnetic_order": "antiferromagnetic", "kind_of_order_is_decided_in_this_method": false, "net_moment_μB_per_formula_unit": 0.0, "dimensions_of_bonding": 3, "is_polar": false, "nearest_neighbours_Å": {"Cu–Br": 2.32, "Na–Br": 2.89, "K–Br": 3.24}, "neighbours": {"K": "7 Br at 3.24 to 3.77 Å [2 more Br at 4.17 Å]", "Na": "6 Br (4 at 2.89 and 2 at 2.92 Å) [NaBr₆ octahedron, angles 77 to 103°]", "Cu": "3 Br (1 at 2.32 and 2 at 2.33 Å) and 1 Cu at 2.84 Å [CuBr₃, with angles of 104 and 126°]", "Br1": "1 Cu at 2.32 Å, 1 Na at 2.92 Å and 3 K (1 at 3.24 and 2 at 3.77 Å)", "Br2": "1 Cu at 2.33 Å, 1 Na at 2.89 Å and 2 K at 3.30 and 3.42 Å"}, "lowest_mixture_of_other_formulas": [{"formula": "K2CuBr3", "space_group": "Pnma", "share_of_atoms": 0.545, "formation_energy_eV_per_atom": -1.502, "structure_is_from": "the Materials Project"}, {"formula": "CuBr2", "space_group": "C2/m", "share_of_atoms": 0.273, "formation_energy_eV_per_atom": -0.451, "structure_is_from": "the Materials Project"}, {"formula": "NaBr", "space_group": "Fm-3m", "share_of_atoms": 0.182, "formation_energy_eV_per_atom": -1.8, "structure_is_from": "the Materials Project"}], "energy_above_that_mixture_meV_per_atom": 75}, "notes_on_the_results": {"notes": ["DFT reaches this structure both by itself and after a learned potential has taken the relaxation's first steps. No distortion of lower symmetry was looked for, except any that an order of spins or orbitals brings, so the crystal may be unstable against one.", "Through its 6 Br, Na shares corners with 6 Cu. Through its 3 Br, Cu shares corners with 3 Na. That count leaves out K.", "The magnetic order is undecided, since the lowest states are too close to rank with confidence.", "Occupations of the d shells' natural orbitals, out of 1 for each spin, with U = 3 eV on Cu: Cu, majority 1.00 × 2, 0.99 × 3 and minority 1.00 × 2, 0.99, 0.98, 0.78.", "The electrons with a U may settle in several states, and this is the lowest that a search found in this cell.", "Its Fermi level lies about 0.3 eV below a gap of about 3.0 eV, with 2 holes between them for every 22 atoms.", "The crystal comes out as a metal with its U, which suits insulators: a U favours moments, and an order of charges or orbitals that would open a gap can be missed."]}, "run_times": {"relaxation_and_ground_state": ["The learned potential PET-MAD, first guess at the structure, which DFT may not use (11 atoms): 11 s on 4 vCPUs (Intel Xeon).", "r²SCAN+U+rVV10 single point, 7 runs: from 10 s (11 atoms, 3×3×3 k-mesh, spin-polarised) to 33 s (22 atoms, 8 k-points, spin-polarised, light settings) on 4 vCPUs, summing to 2.0 min.", "r²SCAN+U+rVV10 single point, 25 runs (spin-polarised): from 10 s (11 atoms, 100 k-points, light settings) to 90 s (22 atoms, 150 k-points) on 16 vCPUs, summing to 11 min.", "r²SCAN+U+rVV10 search for the lowest filling of the orbitals, 3 runs (spin-polarised, light settings): from 23 s (22 atoms, 6 k-points) to 1.7 min (11 atoms, 8 k-points) on 4 vCPUs, summing to 3.7 min.", "r²SCAN+U+rVV10 relaxation, 3 runs (11 atoms, spin-polarised): from 10 s (48 k-points, 2 steps) to 37 s (48 k-points, 8 steps) on 16 vCPUs (Intel Xeon), summing to 70 s.", "r²SCAN+U+rVV10 single point with band energies (22 atoms, 150 k-points, bands at 140 k-points, spin-polarised): 76 s on 16 vCPUs (AMD EPYC).", "Together these used 4.1 vCPU-hours."]}}